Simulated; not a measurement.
{"series": "Binding of L, with a charge of −1, to give Sn(II) with 4 × L, at a net charge of −2", "what_changes": "the ligand L", "about": "These values are gathered from the members' own records, and the series may have further members that aren't given here. A pair of members is compared in the methods that have both. The methods disagree on it if two put it in opposite orders, each by more than any stated margin, and it's otherwise too close to tell if one is within that margin. Signs are counted likewise. A percentage is null where the mean size is within the margin. Agreement between methods doesn't show that they're right.", "quantities": [{"quantity": "log₁₀ K of binding, with 12 outer waters", "methods_and_checks": ["Single points in def2-TZVPD and SMD water, with any CCSD(T) in a local approximation (DLPNO) and near its basis limit, on B3LYP-D4's structures and vibrations of the lowest forms that a learned potential proposed, at 25 °C. Any CCSD(T) has ωB97M-V's outer waters. All methods share their arrangements, which scatter by about 6 kJ/mol a solute, so small differences between members may be chance. Against 553 binding constants that were measured, or follow from measured constants, ωB97M-V's values with 12 outer waters were 2.5 powers of ten off on average (50% of their mean size), with a mean error of +1.8. The other methods' average misses were: PBE0-D3(BJ) 3.3, r²SCAN-D4 2.9, CCSD(T) 2.5 (on 131). Between like-charged cases that differ only in the ion or the ligand, the 2741 changes were off by 67% of their measured mean size, and 92% of the 1754 of a power of ten or more had the right sign. Within one oxidation state, the 2708 changes were off by 67% of their measured mean size, and 92% of the 1736 of a power of ten or more had the right sign. The check of ωB97M-V, whose marks were 2 powers of ten, 50% and 85%, was missed."], "members": [{"member": "chloride, as Cl⁻", "note": "[SnCl₃]⁻ + Cl⁻ ⇌ [SnCl₄]²⁻. Its record lists a doubt.", "ωB97M-V": -2.4, "PBE0-D3(BJ)": -2.7, "r²SCAN-D4": -3.1, "CCSD(T)": -2.5}, {"member": "fluoride, as F⁻", "note": "[SnF₃]⁻ + F⁻ ⇌ [SnF₄]²⁻.", "ωB97M-V": -1.0, "PBE0-D3(BJ)": -3.7, "r²SCAN-D4": -2.1, "CCSD(T)": -1.5}], "agreement": {"margin": 0.5, "all methods": {"on_each_member's_sign": {"agree": 2, "disagree": 0}, "on_each_pair's_order": {"agree": 0, "disagree": 1}}, "PBE0-D3(BJ) against ωB97M-V": {"on_each_member's_sign": {"agree": 2, "disagree": 0}, "on_each_pair's_order": {"agree": 0, "disagree": 1}, "mean_difference": -1.5, "mean_absolute_difference_as_percent_of_the_mean_size": 88.2, "mean_absolute_difference_in_changes_between_members_as_percent_of_their_mean_size": 171.4}, "r²SCAN-D4 against ωB97M-V": {"on_each_member's_sign": {"agree": 2, "disagree": 0}, "on_each_pair's_order": {"agree": 1, "disagree": 0}, "mean_difference": -0.9, "mean_absolute_difference_as_percent_of_the_mean_size": 52.9, "mean_absolute_difference_in_changes_between_members_as_percent_of_their_mean_size": 28.6}, "CCSD(T) against ωB97M-V": {"on_each_member's_sign": {"agree": 2, "disagree": 0}, "on_each_pair's_order": {"agree": 1, "disagree": 0}, "mean_difference": -0.3, "mean_absolute_difference_as_percent_of_the_mean_size": 17.6, "mean_absolute_difference_in_changes_between_members_as_percent_of_their_mean_size": 28.6}}}, {"quantity": "log₁₀ K of binding, with no outer waters", "methods_and_checks": ["Single points in def2-TZVPD and SMD water, with any CCSD(T) in a local approximation (DLPNO) and near its basis limit, on B3LYP-D4's structures and vibrations of the lowest forms that a learned potential proposed, at 25 °C. Each species' form was chosen by ωB97M-V, allowing for outer waters, and so needn't be its lowest without them, or in another method. Against 553 binding constants that were measured, or follow from measured constants, ωB97M-V's values with no outer waters were 9.3 powers of ten off on average (185% of their mean size), with a mean error of +9.3. The other methods' average misses were: PBE0-D3(BJ) 10.0, r²SCAN-D4 10.1, LC-ωPBE-D3(BJ) 10.4, CCSD(T) 9.1 (on 188). Between like-charged cases that differ only in the ion or the ligand, the 2741 changes were off by 121% of their measured mean size, and 93% of the 1754 of a power of ten or more had the right sign. Within one oxidation state, the 2708 changes were off by 120% of their measured mean size, and 93% of the 1736 of a power of ten or more had the right sign. The check of ωB97M-V, whose marks were 2 powers of ten, 50% and 85%, was missed."], "members": [{"member": "chloride, as Cl⁻", "note": "[SnCl₃]⁻ + Cl⁻ ⇌ [SnCl₄]²⁻. Its record lists a doubt.", "ωB97M-V": -2.1, "PBE0-D3(BJ)": -1.9, "r²SCAN-D4": -1.8, "LC-ωPBE-D3(BJ)": -2.9, "CCSD(T)": -2.2}, {"member": "fluoride, as F⁻", "note": "[SnF₃]⁻ + F⁻ ⇌ [SnF₄]²⁻.", "ωB97M-V": 1.6, "PBE0-D3(BJ)": 1.1, "r²SCAN-D4": 2.6, "LC-ωPBE-D3(BJ)": 0.4, "CCSD(T)": 1.1}], "agreement": {"margin": 0.5, "all methods": {"on_each_member's_sign": {"agree": 1, "disagree": 0, "too_close_to_tell": 1}, "on_each_pair's_order": {"agree": 1, "disagree": 0}}, "PBE0-D3(BJ) against ωB97M-V": {"on_each_member's_sign": {"agree": 2, "disagree": 0}, "on_each_pair's_order": {"agree": 1, "disagree": 0}, "mean_difference": -0.15, "mean_absolute_difference_as_percent_of_the_mean_size": 18.9, "mean_absolute_difference_in_changes_between_members_as_percent_of_their_mean_size": 18.9}, "r²SCAN-D4 against ωB97M-V": {"on_each_member's_sign": {"agree": 2, "disagree": 0}, "on_each_pair's_order": {"agree": 1, "disagree": 0}, "mean_difference": 0.65, "mean_absolute_difference_as_percent_of_the_mean_size": 35.1, "mean_absolute_difference_in_changes_between_members_as_percent_of_their_mean_size": 18.9}, "LC-ωPBE-D3(BJ) against ωB97M-V": {"on_each_member's_sign": {"agree": 1, "disagree": 0, "too_close_to_tell": 1}, "on_each_pair's_order": {"agree": 1, "disagree": 0}, "mean_difference": -1.0, "mean_absolute_difference_as_percent_of_the_mean_size": 54.1, "mean_absolute_difference_in_changes_between_members_as_percent_of_their_mean_size": 10.8}, "CCSD(T) against ωB97M-V": {"on_each_member's_sign": {"agree": 2, "disagree": 0}, "on_each_pair's_order": {"agree": 1, "disagree": 0}, "mean_difference": -0.3, "mean_absolute_difference_as_percent_of_the_mean_size": 16.2, "mean_absolute_difference_in_changes_between_members_as_percent_of_their_mean_size": 10.8}}}, {"quantity": "the product's shortest bond from the centre to that ligand, in Å", "methods_and_checks": ["B3LYP-D4 in C-PCM water, with no outer waters. Each species' form was chosen by ωB97M-V, allowing for outer waters, and so needn't be its lowest without them, or in another method."], "members": [{"member": "chloride, as Cl⁻", "note": "In [SnCl₄]²⁻.", "B3LYP-D4": 2.58}, {"member": "fluoride, as F⁻", "note": "In [SnF₄]²⁻.", "B3LYP-D4": 2.103}]}]}